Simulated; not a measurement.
{"formula": "Si2Se", "space_group": "Cmcm", "property": "point defect", "of": {"defect": "I on Se's site"}, "method": {"name": "HSE06 supercell at one k-point, with the atoms held where r²SCAN+rVV10 left them after a search in PBEsol, and corrected for its size", "program": "VASP 6.6.1, with our DFT code for the band gap and the permittivities, and pydefect 0.10.1 for the correction", "known_error": "Twenty donors' levels were 0.13 eV from measured ones on average, but the eight deeper than 0.1 eV were 0.3 off and the worst 1.2; those tests had no host whose gap r²SCAN closes."}, "notes": ["A shallow level's depth isn't the hybrid's own, since the model takes its mass and permittivity from the study in r²SCAN."], "caution": "Some of these results are doubtful; see the notes after them.", "structure": {"cell": {"a": 3.909, "b": 19.45, "c": 3.606}, "sites": [["Si", "4c", 0, 0.0371, 0.25], ["Si", "4c", 0, 0.6048, 0.25], ["Se", "4c", 0, 0.3201, 0.25]], "relaxed_in": "r²SCAN+rVV10", "starting_structure": "a calculated one from the Alexandria database"}, "values": {"host_band_gap_eV": 0.5, "stable_charges": [1, 0], "transition_levels": [{"charges": "+1/0", "above_valence_band_eV": 0.45, "below_conduction_band_eV": 0.06, "kind": "shallow donor"}]}, "ground_state": {"method": "r²SCAN+rVV10", "program": "our DFT code", "energy_above_hull_meV_per_atom": 53, "magnetic_order": "none"}, "notes_on_the_results": {"notes": ["Charges from +1 to −1 were calculated, in a supercell of 54 atoms whose images lie 10.8 Å apart. There, at one mean-value k-point, away from Γ, VASP relaxed ten defect structures with PBEsol, and then, with r²SCAN+rVV10, the best at each charge that the defect held. A relaxation stops, often at its first step in the second functional, once it is predicted to gain under 4 meV more in the first or 8 meV in the second, and that gain is counted. One that runs out of steps may have up to 50 meV left. The size correction (after Kumagai and Oba) uses a static permittivity of 7.0 to 10.6 by axis, from our DFT code's perturbation theory with r²SCAN. That functional gives this crystal a direct gap of only 0.07 eV, so the permittivity is a rough one, from a coarse k-mesh that avoids the points of high symmetry.", "VASP then ran HSE06 on two of the defect's structures and on the perfect cell, with the atoms held. Those are the states that were stable in r²SCAN or might become so, and the hybrid hasn't tested any other charge. The valence-band top is the perfect cell's highest level, moved by r²SCAN's step from its k-point to the true top, and the gap of 0.5 eV is HSE06's by our DFT code.", "As the Fermi level rises through the gap, the defect's charge goes from +1 to 0. (+1/0) is shallow: no deeper state of its electron was found, and a hydrogen-like model with a calculated band mass of 0.32 free-electron masses binds it by roughly 0.055 eV. No negative state was found to be stable in the gap.", "Counting from the valence-band top, the study from r²SCAN+rVV10's energies, in the same gap, has (+1/0) shallow, about 0.055 eV from the conduction-band bottom by a hydrogen-like model.", "At a charge of +1, it has 2 Si at 2.60 Å, where Se had 2 Si at 2.32 Å.", "At a charge of −1 the extra electrons spread widely from each of the search's usual starting structures that settled in PBEsol, whose conduction band lies too low. So three distorted starting structures were relaxed again at a k-point where that band lies 0.08 eV higher. The lowest structure that kept those electrons localised gave no such state back at the usual k-point, with its atoms held. A DX centre isn't ruled out.", "With so narrow a gap in r²SCAN the bands are far from parabolic, so the band mass is rough, and so is a shallow level's depth. Only the nearest neighbours are listed, so longer bonds may be left out.", "In r²SCAN+rVV10 the crystal's bands meet or nearly do, so its step to the valence-band top is rough.", "The remaining notes are on the crystal's structure and ground state.", "The ground state's bands, in r²SCAN+rVV10, touch or overlap only slightly, and that functional can close a real gap."]}, "run_times": {"this_property": ["Our DFT code, r²SCAN single point, 2 runs (6 atoms): 5 s (80 k-points) and 9 s (640 k-points) on 4 vCPUs (AMD EPYC).", "Our DFT code, r²SCAN single point with band energies (6 atoms, 320 k-points, bands at 288 k-points): 5 s on 16 vCPUs (AMD EPYC).", "Our DFT code, r²SCAN single point with band energies (6 atoms, 320 k-points, bands at 4 k-points): 6 s on 4 vCPUs (AMD EPYC).", "Our DFT code, HSE06 single point with band energies, 2 runs (6 atoms, 100 k-points): 16 s (bands at 1 k-point) and 37 s (bands at 4 k-points) on 16 vCPUs (AMD EPYC).", "Our DFT code, r²SCAN single point with band energies (6 atoms, 160 k-points, bands at 4 k-points): 11 s on 4 vCPUs (Intel Xeon Platinum 8124M).", "Our DFT code, r²SCAN DFPT permittivity and Born charges with their ground state (6 atoms, 60 k-points): 2.5 min on 4 vCPUs (Intel Xeon 6975P-C).", "Our DFT code, r²SCAN DFPT Γ-point phonons with their ground state (6 atoms, 60 k-points): 5.3 min on 4 vCPUs (Intel Xeon Platinum 8488C).", "pydefect, finite-size charge corrections, 13 runs: 1 to 4 s each on 4 vCPUs, summing to 40 s.", "Its runs, timed or not, include those on the perfect crystal, and the semilocal search for the defect's structures."]}}